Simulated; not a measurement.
{"formula": "Au(SeO3)Cl", "space_group": "P-1", "property": "point defect", "of": {"defect": "O on Cl's site", "site": ["Cl", "2i", 0.2719, 0.1992, 0.432]}, "method": {"name": "r²SCAN+rVV10 supercell at one k-point, searched from several starting structures in PBEsol, corrected for its size, and set against HSE06's band edges", "program": "VASP 6.6.1, with our DFT code for the band edges and the permittivity, and pydefect 0.10.1 for the correction"}, "notes": ["Only the nearest neighbours are listed, so longer bonds may be left out.", "The remaining notes are on the crystal's structure and ground state.", "In our tests on compounds of Rh, Ir, Pd, Pt or Au with oxygen or a halogen, the gap in r²SCAN+rVV10 was typically 30 to 50% narrower than HSE06's, which may itself be too wide."], "caution": "Some of these results are doubtful; see the notes after them.", "values": {"stable_charges": null, "transition_levels": null, "formation_energy_with_fermi_level_at_valence_band_top_eV": null, "formation_energy_with_fermi_level_in_mid_gap_eV": null}, "structure": {"cell": {"a": 4.171, "b": 9.725, "c": 10.543, "alpha": 80.25, "beta": 87.65, "gamma": 86.92}, "sites": [["Au", "1a", 0, 0, 0], ["Au", "1b", 0, 0, 0.5], ["Au", "2i", 0.003, 0.5801, 0.1864], ["Se", "2i", 0.2212, 0.7134, 0.8982], ["Se", "2i", 0.3072, 0.1337, 0.7263], ["Cl", "2i", 0.2719, 0.1992, 0.432], ["Cl", "2i", 0.357, 0.497, 0.654], ["O", "2i", 0.0288, 0.7628, 0.2457], ["O", "2i", 0.0864, 0.0043, 0.6831], ["O", "2i", 0.0695, 0.3982, 0.1261], ["O", "2i", 0.0886, 0.1706, 0.0699], ["O", "2i", 0.3447, 0.6468, 0.0502], ["O", "2i", 0.3766, 0.0459, 0.8788]], "relaxed_in": "r²SCAN+rVV10", "starting_structure": "a measured one from the Crystallography Open Database"}, "ground_state": {"method": "r²SCAN+rVV10", "program": "our DFT code", "energy_above_hull_meV_per_atom": 0, "magnetic_order": "none"}, "notes_on_the_results": {"notes": ["Charges from +1 to −1 were calculated, in a supercell of 72 atoms whose images lie 10.8 Å apart. There, at one mean-value k-point, away from Γ, VASP relaxed nine defect structures with PBEsol, and then, with r²SCAN+rVV10, the best at each charge that the defect held. A relaxation stops, often at its first step in the second functional, once it is predicted to gain under 4 meV more in the first or 8 meV in the second, and that gain is counted. One that runs out of steps may have up to 50 meV left. The size correction (after Kumagai and Oba) uses a static permittivity of 4.0 to 8.3 by axis. Of two sites it is on the one that is lowest at a charge of −1, by 0.52 eV in PBEsol. Its other charges were started only there, and on another site its levels may differ.", "The band edges are HSE06's, by our DFT code, 2.8 eV apart. Aligned by the mean electrostatic potential, HSE06's valence-band top lies 0.65 eV below r²SCAN+rVV10's, and its conduction-band bottom 0.46 eV above r²SCAN+rVV10's, whose gap is 1.65 eV with the supercell's settings. These values leave out spin–orbit coupling, which hardly changes the ground state's gap. Unless it is said below, a deep level stays put while those edges move, so its depth changes by that edge's shift.", "The defect's levels aren't settled, since at a charge of +1 the whole cell rearranged. Started from the same rearrangement, the perfect supercell gains nothing that matters in PBEsol, so the rearrangement is the defect's own, and reaches too far for this cell.", "The study goes on without counting those runs of the defect, so none of the numbers below is settled. As the Fermi level rises through the gap, the defect's charge goes from 0 to −1. (0/−1) lies 1.94 eV above the valence-band top and 0.81 eV below the conduction-band bottom. A missing state could only deepen the acceptor level.", "At a charge of −1, it has 1 Se at 1.94 Å and 1 Au at 1.97 Å, where Cl had 1 Au at 2.29 Å, and lies 1.0 Å off the site. At a charge of 0, with one unpaired electron and 86% of the atoms' spin on one O, it has 1 Au at 1.93 Å, where Cl had 1 Au at 2.29 Å, and lies 0.5 Å off the site.", "Formation energy, not settled: 1.65 eV with the Fermi level in mid-gap (1.65 eV at the valence-band top and 0.84 eV at the conduction-band bottom), with chemical potentials, counted from the elements at 0 K, of −0.44 eV for O and −0.71 eV for Cl, in equilibrium with elemental Au, solid Au₂(Se₂O₅)(SeO₃)₂ from the Materials Project and solid SeO₂ from the Materials Project. By these energies the crystal can't form from Cl₂ and O₂ at 1000 K and 1 bar (−1.20 eV for Cl and −1.10 eV for O), so the growth that needs the least of those gases is taken, whether or not it is the best. Under the conditions that favour it least, it costs 0.15 eV more.", "At a charge of −1 the defect can capture a hole from the valence-band top, which frees 1.94 eV. Its luminescence isn't settled, since its levels aren't, so these numbers are only for information. The atoms then move, by 4.3 amu^½ Å in mass-weighted distance, and give 0.62 eV to phonons, so the emission peaks at 1.33 eV. Of that relaxation, 0.10 eV is the correction for the cell's size, mostly for the ions' polarisation beyond it. The motion and its forces are only those within the cell. By the forces that set off that motion, the phonons' mean energy is 30 meV, and so the Huang–Rhys factor is 21. That makes the band 0.32 eV wide at half its height in the cold, and 0.44 eV at 300 K. The two states' parabolas cross 0.71 eV up, which is the classical barrier to capture without light. Any error in HSE06's gap passes into these energies.", "At a charge of +1 at least one starting structure didn't settle, or rearranged the whole cell, and is left out.", "These further numbers aren't settled. Another state at a charge of +1 isn't counted, since the whole cell rearranged. If it is counted, then by r²SCAN+rVV10's own states, at +1, 0 and −1, the uncounted state at a charge of +1 misses being stable by 0.77 eV."], "on_the_method": {"known_error": "This sort of defect wasn't checked systematically, but donors' levels deeper than 0.1 eV were 0.4 eV from measured ones on average, and anion vacancies' 0.6 eV; formation energies were 0.5 eV off for Schottky and Frenkel pairs, nearly all in halides, and a like calculation of neutral oxygen vacancies was 0.8 eV off."}}, "run_times": {"this_property": ["Our DFT code, r²SCAN single point (24 atoms, 24 k-points): 25 s on 4 vCPUs (AMD EPYC).", "Our DFT code, r²SCAN single point (24 atoms, 96 k-points): 20 s on 16 vCPUs (AMD EPYC).", "Our DFT code, r²SCAN single point with band energies, 3 runs (24 atoms, 24 k-points): from 13 s (bands at 30 k-points) to 21 s (bands at 109 k-points) on 16 vCPUs (AMD EPYC), summing to 54 s.", "Our DFT code, HSE06 single point with band energies (24 atoms, 24 k-points, bands at 1 k-point): 4.6 min on 16 vCPUs (Intel Xeon).", "Our DFT code, r²SCAN single point with band energies (24 atoms, 56 k-points, bands at 4 k-points): 14 s on 16 vCPUs (Intel Xeon).", "Our DFT code, r²SCAN DFPT Γ-point phonons, permittivity and Born charges with their ground state (24 atoms, 40 k-points, further k-points of its own for the field's response): 4.0 min on 16 vCPUs (Intel Xeon).", "pydefect, finite-size charge corrections, 11 runs: 2 to 3 s each on 4 vCPUs, summing to 27 s.", "Its runs, timed or not, include those on the perfect crystal, and any on an element, but not those behind its hull of competing phases."]}}